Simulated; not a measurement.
{"formula": "CoPt6Ge", "space_group": "Fmmm", "property": "altermagnetism and spin splitting", "method": {"name": "r²SCAN", "program": "dft", "known_error": "Its classing of a given order agreed with a second analysis for all 137 antiferromagnets in our tests, so it is as sure as the calculated order and structure."}, "notes": ["In the calculated order, spins are opposed in all of the Co–Co pairs at 4.51 Å and in none at 5.46 Å. The real crystal's pattern can be another.", "The values leave out spin–orbit coupling.", "The remaining notes are on the crystal's structure and ground state.", "r²SCAN puts the magnetic metals Cr, Fe and Co too low in energy beside many of their compounds, so one that has been made can seem unstable, most of all where that element is among its competing phases.", "r²SCAN can give a metal moments that are too large, or that the real one lacks, and can choose the wrong order."], "structure": {"cell": {"a": 5.462, "b": 7.179, "c": 12.111}, "sites": [["Co", "4a", 0, 0, 0], ["Pt", "8i", 0, 0, 0.2474], ["Pt", "16j", 0.25, 0.25, 0.1154], ["Ge", "4b", 0, 0, 0.5]], "relaxed_in": "r²SCAN", "starting_structure": "a calculated one from the Alexandria database"}, "values": {"is_altermagnet": false, "largest_spin_moment_within_a_sphere_μB": 2.09}, "ground_state": {"method": "r²SCAN", "program": "dft", "energy_above_hull_meV_per_atom": 112, "magnetic_order": "antiferromagnetic"}, "notes_on_the_results": {"notes": ["It isn't an altermagnet, since a translation takes one spin's atoms to the other's, which makes the two spins' bands the same at every k-point. None of the orders that were searched is one."]}}